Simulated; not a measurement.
{"formula": "BaNiO3", "space_group": "P6_3/mmc", "property": "core-level shift in X-ray photoemission", "of": {"line": "Ba 3d", "reference": "barium, in space group 229"}, "method": {"name": "r²SCAN without a U or spin–orbit coupling, with a core electron taken out of one atom in a supercell of 60 atoms, and the valence electrons relaxed (ΔSCF). Our own script subtracts the reference crystal's result", "program": "VASP 6.6.1, with our DFT code and pydefect 0.10.1 for a charged supercell's images", "known_error": "In our tests on 16 lines of oxides with a gap, 11 shifts were 0.4 to 1.5 eV above the measured ones, by 1.1 on average, and the others, which were Ti's and those of the narrow-gap Bi₂O₂Se, were up to 0.8 below them."}, "notes": ["The hole leaves the supercell charged. The screening part includes a correction of +0.41 eV for its periodic images, with the electrons' permittivity of 4.4 to 7.8 that our DFT code gives in r²SCAN.", "Counted from the valence band's top, as the known error's measurements of such crystals are too, a shift tells as much of that top as of the atom's charge. Counted from the Fermi level, as most spectra are, the line would lie higher by up to that top's real distance from the conduction band. The top is r²SCAN's, whose error differs between kinds of state, so a small shift between two crystals with unlike tops may be the functional's.", "A positive shift is a higher binding energy than the reference's. The initial-state part is from the level's depth in the ground state, and the screening part is positive where the hole is screened less well than in the reference. Satellites, vibrations and surfaces are left out.", "The level's depth is from the crystal's own cell, and the screening part from two runs of the supercell with the same settings, with the hole and without. There the hole's atom is a species of its own, and the others may have softer PAW files.", "The reference was calculated at its measured structure.", "The remaining notes are on the crystal's structure and ground state.", "In a compound of low-spin Fe, Co or Ni without moments, the gap in r²SCAN+U can be too wide as well as too narrow."], "values": {"binding_energy_from_the_valence_band_top_eV": 778.27, "binding_energy_shift_eV": -2.23, "initial_state_part_eV": -4.03, "screening_part_eV": 1.8, "counted_from": "the valence band's top", "reference_counted_from": "the Fermi level"}, "structure": {"cell": {"a": 5.65, "c": 4.779}, "sites": [["Ba", "2c", "1/3", "2/3", 0.25], ["Ni", "2a", 0, 0, 0], ["O", "6h", 0.8531, 0.7062, 0.25]], "relaxed_in": "r²SCAN+U (U = 2.4 eV on Ni)", "starting_structure": "a calculated one from the Materials Project"}, "ground_state": {"method": "r²SCAN+U", "program": "our DFT code", "energy_above_hull_meV_per_atom": 0, "magnetic_order": "none"}, "notes_on_the_results": {"notes": ["The remaining notes are on the crystal's structure and ground state.", "The crystal's relaxation began in space group P6_3mc with 10 atoms in the primitive cell, and ended within 0.03 Å of the higher symmetry of space group P6_3/mmc."]}, "run_times": {"this_property": ["Our DFT code, r²SCAN DFPT permittivity and Born charges with their ground state (10 atoms, 150 k-points, 150-point k-mesh for the density and further k-points of its own for the field's response): 8 s on 16 vCPUs (AMD EPYC).", "pydefect, image-charge correction: 2 s on 4 vCPUs (AMD EPYC).", "Its runs, timed or not, include those on its reference."]}}